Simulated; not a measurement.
{"formula": "NaHf2VF11", "space_group": "C2/m", "property": "magnetic ordering temperature, exchange couplings and magnons", "method": {"name": "r²SCAN+U (U = 1 eV on V) fit to collinear orders' energies, with a classical Monte Carlo", "program": "The DFT code and UppASD 6.0.2", "known_error": "On oxides and fluorides with a U it was mostly too low, and came within a quarter of the measured ordering temperature for 7 of 9 in our first test but only 1 of 11 in a second, where it gave 0.1 to 2 times the measured one, and it was far too high for a ferromagnetic iodide."}, "notes": ["The couplings are from the energies of collinear orders, with the relaxed crystal held. 10 runs were made, in cells of up to 30 atoms. The k-meshes have 24 to 30 points.", "They are fitted to E = −Σ J e·e over pairs of unit vectors, so a positive J favours parallel spins. There are 5 couplings, out to 9.0 Å, which take in those of longer bonds. They have as many terms as there are energies, so nothing tests the fit.", "The magnons are from linear spin-wave theory without anisotropy.", "The Curie–Weiss temperature is much rougher than an ordering temperature, and can have the wrong sign where couplings compete.", "A coupling's neighbours are the number of such pairs that an atom of its first site has, on average.", "With the same couplings, quantum spins S would have mean-field and Curie–Weiss temperatures (S + 1)/S times as large as these classical ones.", "With a U the couplings and magnons may still be too strong. Classical spins order too low, which can hide that in the temperature.", "The values leave out spin–orbit coupling.", "The remaining notes are on the crystal's structure and ground state.", "In our tests on five chlorides and bromides, the gap in r²SCAN with a U was up to 1.5 eV too narrow. We have tested no fluoride, whose gap may be several eV too narrow.", "r²SCAN+U can choose the wrong magnetic order, or give one to a crystal that really has none."], "structure": {"cell": {"a": 9.158, "b": 6.755, "c": 7.754, "beta": 116.2}, "sites": [["Na", "2a", 0, 0, 0], ["Hf", "4i", 0.4967, 0, 0.7664], ["V", "2c", 0, 0, 0.5], ["F", "2d", 0, 0.5, 0.5], ["F", "4g", 0, 0.3303, 0], ["F", "4i", 0.2523, 0, 0.649], ["F", "4i", 0.2661, 0, 0.1072], ["F", "8j", 0.0127, 0.2078, 0.3072]], "relaxed_in": "r²SCAN+U (U = 1 eV on V)", "starting_structure": "a measured one from the Crystallography Open Database"}, "values": {"neel_temperature_K": 1.2, "mean_field_temperature_K": 2.1, "curie_weiss_temperature_K": -2.3, "model_keeps_the_order": true, "magnon_bandwidth_meV": 0.37, "fastest_magnon_speed_km_per_s": 0.26, "slowest_magnon_speed_km_per_s": 0.06, "mean_spins_with_what_they_induce_μB": {"V": 3.0}, "chief_couplings": [{"pair": "V–V", "distance_Å": 5.69, "neighbours": 4, "spins": "opposed", "J_meV": -0.14}, {"pair": "V–V", "distance_Å": 6.75, "neighbours": 2, "spins": "parallel", "J_meV": -0.01}, {"pair": "V–V", "distance_Å": 7.75, "neighbours": 2, "spins": "opposed", "J_meV": -0.01}, {"pair": "V–V", "distance_Å": 7.82, "neighbours": 4, "spins": "parallel", "J_meV": 0.0}, {"pair": "V–V", "distance_Å": 9.02, "neighbours": 2, "spins": "opposed", "J_meV": 0.0}]}, "ground_state": {"method": "r²SCAN+U", "program": "dft", "energy_above_hull_meV_per_atom": 0, "magnetic_order": "antiferromagnetic"}, "notes_on_the_results": {"notes": ["All of one atom's couplings add up to: V +0.53 meV. In such a sum each counts as positive where it favours this order. In the model, parallel spins lie 0.56 meV per spin above this order, with the structure held.", "In the model this order is stable against every small turn, so no spiral, canting or other order lies lower."]}, "run_times": {"this_property": ["r²SCAN+U single point, 10 runs (30 atoms, spin-polarised): from 11 s to 20 s (both of those: 24 k-points) on 16 vCPUs (AMD EPYC), summing to 2.5 min.", "UppASD, classical Heisenberg Monte Carlo temperature scan with the model's ground state and spin waves (2 spins and 14 couplings per cell, supercells of some thousands of spins): 15 s on 16 vCPUs (Intel Xeon).", "Together these used 45 vCPU-minutes."]}}